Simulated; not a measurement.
{"formula": "Sc2Fe3Ga", "space_group": "R-3m", "property": "plasma frequency and Fermi velocity", "method": {"name": "r²SCAN", "program": "The DFT code and BoltzTraP2 26.3.1", "known_error": "In our tests on 28 metals, its plasma frequencies missed the measured ones by 13% in the median and were mostly too high, most of all in the magnets Fe and FeSn, at 1.7 and 2.6 times the measured."}, "notes": ["BoltzTraP2 interpolated the bands from 132 irreducible k-points. The sums over the Fermi surface are at 300 K, without spin–orbit coupling. The plasma frequency is Drude's, unscreened. All electrons are taken to have one mean free path λ, which isn't calculated. Correlations that make electrons heavier are left out.", "These are the figures of the magnetic order that is given, and can change much with that order.", "The remaining notes are on the crystal's structure and ground state.", "r²SCAN puts the magnetic metals Cr, Fe and Co too low in energy beside many of their compounds, so one that has been made can seem unstable, most of all where that element is among its competing phases.", "r²SCAN can give a metal moments that are too large, or that the real one lacks, and can choose the wrong order."], "caution": "The crystal's structure or ground state is in some doubt; see the notes after the results.", "structure": {"cell": {"a": 5.041, "c": 12.419}, "sites": [["Sc", "6c", 0, 0, 0.3773], ["Fe", "9d", 0.5, 0, 0.5], ["Ga", "3a", 0, 0, 0]], "relaxed_in": "r²SCAN", "starting_structure": "a calculated one from the Alexandria database"}, "values": {"plasma_frequency_eV": 2.24, "rms_fermi_velocity_1e5_m_per_s": 2.12, "resistivity_times_mean_free_path_1e-16_ohm_m2": 21.8, "lowest_plasma_frequency_eV": 2.0, "highest_plasma_frequency_eV": 2.66, "resistivity_times_mean_free_path_along_best_axis_1e-16_ohm_m2": 16.9, "resistivity_times_mean_free_path_along_worst_axis_1e-16_ohm_m2": 25.4}, "ground_state": {"method": "r²SCAN", "program": "dft", "energy_above_hull_meV_per_atom": 22, "magnetic_order": "antiferromagnetic"}, "notes_on_the_results": {"notes": ["The plasma frequency is 2.00 eV in the ab plane and 2.66 along c, with a root mean square of 2.24. On their own k-mesh, these sums have 0.65 states per eV and atom at the Fermi level.", "The resistivity times λ is 25.4 × 10⁻¹⁶ Ω m² in the ab plane and 16.9 along c, with a harmonic mean of 21.8.", "The remaining notes are on the crystal's structure and ground state.", "Another structure of this formula, one built by analogy with a form of Sc₂Fe₃Al, in space group P6_3/mmc, lies 7 meV per atom below the crystal."]}, "run_times": {"this_property": ["r²SCAN single point with band energies, 3 runs (12 atoms, 512 k-points, spin-polarised): from 18 s (bands at 58 k-points) to 32 s (bands at 320 k-points) on 16 vCPUs (AMD EPYC), summing to 75 s.", "BoltzTraP2, band interpolation and Boltzmann transport, 2 runs (12 atoms): 5 s (12 bands, 58 irreducible k-points) and 6 s (14 bands, 132 irreducible k-points) on 4 vCPUs (AMD EPYC).", "Together these used 21 vCPU-minutes."]}}